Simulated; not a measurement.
{"step": "HfCp(NH)Cl* → Hf(HCl)CpN*", "abbreviations": {"Cp": "cyclopentadienyl, C5H5"}, "face": "HfN(100)", "about": "Part of a network of reactions for the thermal atomic layer deposition of HfN on itself. The slab was cut from the crystal at rev-vdW-DF2's lattice (a = 4.529 Å), and is 6.9 Å thick, with its lowest 50% of atoms held and Hf and N outermost. In rev-vdW-DF2 it had the lowest surface energy of 6 endings with the film's own formula, of 6 low-index faces that aren't polar, each in its smallest cell. In rev-vdW-DF2's tests of this slab with Cl, CO and an adatom, a finer k-mesh than the energies' moved an energy of adsorption by up to 0.02 eV (1.1%), a wider cell (where the site was the same) by 0.01 eV (0.6%), and more held layers by 0.07 eV (3.0%), where the percentages are of those energies' mean size. Its low work function can bring the program's warning of density in the vacuum, but 7.5 Å more vacuum moved the energies of NH₃, NH₂ and Br by at most 0.001 eV (0.1% of their binding). Vibrations are taken on a rigid slab, so by the reduced mass the stretch of a bond to one of its N, other than H's, can be a quarter or more too low.", "method": "Plane-wave PAW DFT in our DFT code. rev-vdW-DF2 made the structures and vibrations, from starts that learned potentials proposed, and r²SCAN+rVV10, optB88-vdW and RPBE are single points on those structures. optB88-vdW is close kin to rev-vdW-DF2, so their agreement shows little, and RPBE has no dispersion, so it binds large fragments too weakly. A star marks what is adsorbed. Each fragment is alone in its cell on a clean face, where a film that grows is crowded and rough. Energies are electronic, with no zero-point energy unless they say so. The slab is Hf40N40, with its lowest 40 atoms held, in a cell of 1.03 nm² by 25 Å, with a dipole correction. Its k-mesh is 2×2 shifted for structures and 3×3 for energies, which are extrapolated from a Gaussian smearing of 0.2 eV. Each energy had a search for lower electronic states. rev-vdW-DF2's also tested for a magnet, and the other methods have spin only where it found one. Wavenumbers are with the slab held still, so by the reduced mass the stretch of a bond to one of its atoms is too low, by up to about half where that atom is much the lighter. Reactants and products are each at their lowest found, and apart, from runs that aren't among those timed here. Atoms count as bonded within 1.22 times the sum of their covalent radii plus 0.1 Å, and hollows of different stacking aren't told apart.", "search": "The learned potential PET-MAD began 36 scans and 80 guesses with the bonds half made, and refined the lowest. DFT tried 1 of the lowest paths, and a lower one may exist. Moves between sites and conformers are taken to be faster than the step. One calculator jumped between all these structures, which is the likely cause of any warning on its trajectory's energy.", "known_errors": ["Against 15 barriers of small molecules on Ru, Rh, Ir and NiAl, derived from measurements (three are those of functionals that match molecular beams, one of them RPBE), the mean absolute error was 0.41 eV (46% of the mean size) in rev-vdW-DF2, 0.50 (55%) in r²SCAN+rVV10, 0.35 (39%) in optB88-vdW and 0.16 (18%) in RPBE. On average rev-vdW-DF2 put the 7 from the gas 0.56 eV (77%) too low, the 5 splittings on the surface 0.29 eV (31%) too low and the 3 recombinations 0.28 eV (22%) too high. In rev-vdW-DF2, 29 differences between them of over 0.2 eV (0.87 on average) were 58% off, and 86% had the right sign. So rev-vdW-DF2 missed our pass mark (0.2 eV and 25%, with differences under 50% off and 85% right in sign). RPBE met it. Trends between faces are barely tested. No measured case had a halogen, a precursor or a large ligand, or was on Mo or a silicide.", "In all 26 whole reactions that were checked against tabulated enthalpies (of metal halides, carbonyls and RuO₄), all four methods put the way from the gaseous precursor to the film too far uphill, by a mean 1.6 to 1.9 eV a molecule (47% to 57% of the mean size). Their spread doesn't show this error, and how it's shared among the steps is unknown.", "A random 162 steps were searched again on PET-MAD alone, about three times as hard and from another seed. In rev-vdW-DF2 its top was over 0.1 eV lower (about 14% of a typical barrier) in 24, and that much higher in 11. Only 10 of the lower ones were converged saddles that lead to the products, and those were at most 0.5 eV lower.", "As a test of the program alone, VASP made r²SCAN+rVV10 single points on the same structures for 1099 steps of smaller fragments without spin. Its barriers differed from our DFT code's by a mean 0.004 eV (0.6% of their mean size), and by at most 0.03."], "outcome": "On the lowest proposed path DFT found no saddle, and its products relaxed straight back to the reactants. The path may rise further, so the barrier is a lower bound for it. The top is no stationary point: DFT relaxed it with its reacting coordinates held where PET-MAD's path was highest, and with springs on any other bond within the adsorbate that was about to part.", "in_rev-vdW-DF2": {"apart": {"HfCp(NH)Cl*": "Hf to 4 Hf and 1 N; Cl to 1 Hf; N to 1 Hf"}, "along_the_path": {"before": {"eV_against_the_top_on_the_structures_mesh": -3.63, "parting_N13–H14_Å": 1.02, "forming_Cl12–H14_Å": 4.02, "bonded": "Hf to 4 Hf and 1 N; Cl to 1 Hf; N to 1 Hf"}, "top": {"eV_against_the_top_on_the_structures_mesh": 0.0, "parting_N13–H14_Å": 2.67, "forming_Cl12–H14_Å": 1.3, "bonded": "Hf to 4 Hf and 1 N; C to 1 Hf; Cl to 1 Hf; N to 1 Hf"}}, "at_the_top": {"bonds_to_the_slab_Å": {"Hf1–N(s)": [2.24], "Hf1–Hf(s)": [3.0, 3.16, 3.4, 3.4], "C10–Hf(s)": [2.86], "Cl12–Hf(s)": [2.8], "N13–Hf(s)": [1.98]}, "own_bonds_Å": {"Hf1–C2": 2.58, "Hf1–C4": 2.61, "C2–C4": 1.41, "Hf1–C6": 2.54, "C4–C6": 1.43, "Hf1–C8": 2.45, "C6–C8": 1.41, "Hf1–C10": 2.43, "C2–C10": 1.44, "C8–C10": 1.44, "Hf1–Cl12": 2.73, "Hf1–N13": 1.92, "Cl12–H14": 1.3}, "bader_charge_e": -0.57, "bader_charges_e": {"Hf1": 1.71, "C2": -0.15, "C4": -0.15, "C6": -0.15, "C8": -0.13, "C10": -0.31, "Cl12": -0.42, "N13": -1.43}, "work_function_eV": {"clean": 2.87, "with_it": 3.07}, "d_band_centre_of_the_bonded_atoms_when_clean_eV": 1.44, "largest_move_of_a_slab_atom_Å": 0.35, "wavenumbers_cm-1": "561i 330i 45 64 76 86 87 98 127 130 165 235 249 264 285 593 595 602 692 724 757 786 816 827 861 866 966 989 1040 1049 1097 1227 1314 1351 1399 1418 2350 2969 3119 3130 3139 3154", "structure_Å": "Hf1 0.00 0.00 2.24; C2 0.87 -2.24 3.17; H3 1.70 -2.76 2.69; C4 0.96 -1.35 4.26; H5 1.87 -1.06 4.76; C6 -0.36 -0.91 4.59; H7 -0.62 -0.22 5.38; C8 -1.27 -1.52 3.69; H9 -2.34 -1.37 3.67; C10 -0.51 -2.32 2.76; H11 -0.95 -3.12 2.14; Cl12 1.17 2.42 2.69; N13 -1.60 1.06 2.16; H14 0.05 3.08 2.74; Hf(s) -1.89 1.14 0.21; Hf(s) 1.24 2.14 -0.09; Hf(s) 2.30 -0.93 -0.09; Hf(s) -0.83 -1.99 -0.07; N(s) 0.20 0.09 0.01"}}, "notes": ["Hf(HCl)CpN* has no energy, as it relaxed to HfHCpN* + Cl*."], "run_times": ["a search for a fragment's poses with the learned potential PET-MAD (94 atoms): 802 s on 16 vCPUs (Intel Xeon).", "a search for a step's saddles with the learned potential PET-MAD (94 atoms): 756 s on 16 vCPUs (AMD EPYC).", "rev-vdW-DF2 search for a saddle and its ends in our DFT code, with the learned potential PET-MAD choosing the steps (94 atoms): 1,220 s on 16 vCPUs (Intel Xeon).", "rev-vdW-DF2 relaxation of a slab in our DFT code (80 atoms): 41 s on 16 vCPUs (AMD EPYC).", "rev-vdW-DF2 single point on a slab in our DFT code, with a search for lower electronic states, 3 runs (80 to 94 atoms): 50 to 817 s each on 16 vCPUs (AMD EPYC, Intel Xeon).", "r²SCAN+rVV10 single point on a slab in our DFT code, with a search for lower electronic states, 2 runs (80 to 94 atoms): 185 to 255 s each on 16 vCPUs (AMD EPYC, Intel Xeon).", "optB88-vdW single point on a slab in our DFT code, with a search for lower electronic states, 2 runs (80 to 94 atoms): 68 to 222 s each on 16 vCPUs (AMD EPYC).", "RPBE single point on a slab in our DFT code, with a search for lower electronic states, 2 runs (80 to 94 atoms): 52 to 60 s each on 16 vCPUs (AMD EPYC).", "rev-vdW-DF2 force constants of an adsorbate by finite differences in our DFT code, 3 runs (94 atoms): 447 to 867 s each on 16 vCPUs (AMD EPYC, Intel Xeon)."]}